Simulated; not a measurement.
{"property": "XPS core-level shifts at a defect", "host": "zinc-blende CdTe", "formula": "CdTe", "space_group": "F-43m", "defect": "a vacancy of Te next to a vacancy of Te", "symbol": "v_Te–v_Te(+2)", "charge": 2, "series": ["Core-level shifts of the host's atoms around native defects in zinc-blende CdTe"], "method": "Every value is calculated by DFT, and not measured, in the plane-wave PAW program VASP 6.6.1. The cell has 216 sites, on a lattice from r²SCAN in our DFT code, with one mean-value k-point, a cutoff of 320 eV and the PAW files Cd and Te_GW. The start is the lowest state of this charge in an earlier search of many sites, shapes and spins, in r²SCAN and HSE06. Its relaxation is in the meta-GGA r²SCAN, as a closed shell. That state's bonds, charges and core levels are used to choose at most three atoms, within 5.5 Å of the defect. On that structure, r²SCAN, the screened hybrid HSE06 and the GGA PBEsol give each one's binding energy as the difference of two total energies (ΔSCF), without and with a whole core hole. Its electron leaves the cell, the valence electrons relax, and the atoms and the other core electrons are held. The hole has no spin, and there is no spin–orbit coupling. Such an energy holds a constant of the PAW file, so only its shift is given, from a reference in the same supercell. Our own code aligns each cell with the perfect one by its far atoms' core levels, and takes out the potential of a charged defect's images, as Kumagai and Oba's point charges (Phys. Rev. B 89, 195205) in the crystal's calculated static permittivity. Bader charges are from critic2, with the smooth valence density summed in the whole density's basins, so they can differ from all-electron ones. The warm-ups start from neutral atoms' density, which in a charged cell draws a harmless warning from VASP's mixer (BRMIX).", "definitions": "A positive shift is to a higher binding energy. It's that between two peaks of one sample, with one Fermi level, in the limit of few defects. A defect that moves the Fermi level also moves all the peaks together, which isn't counted. A charged defect's own potential is counted, with no screening by free carriers or by a nearby defect of the other sign. The initial-state part is from the Kohn–Sham core level in the ground state, and the screening part is the rest, which is negative where the electrons screen the hole better than at the reference. The final state is the one that an SCF with a closed shell reached, and there are no satellites, widths or intensities. Few atoms lie beside a dilute defect, so a shift doesn't show that its peak could be seen. A small v is a vacancy.", "lab_check": "This method missed its lab check, whose mark was a mean miss of 25%. On 36 shifts of a host's atom with one or two known bonds changed, r²SCAN's mean miss was 0.63 eV, or 56% of the measured shifts' mean size (59% in HSE06 and 52% in PBEsol). Of the 34 that were measured at 0.3 eV or more, it gave 33 the right sign and 1 almost no shift, but it gave the smaller shift of Si–H in silicon the wrong sign. All are lines of O, C, Si, Ge or As, so no metal's line was checked, and none was measured at a lone defect in a bulk crystal. They are of the same bond at a surface, at an interface or in a film, where its strain, screening and charge differ. Our shift was too large in 13 of the 14 where our defect was charged (mostly O–H), and too small in 15 of the 22 where it was neutral. On 6 shifts between two forms of a guest, mostly in heavily doped or implanted samples, r²SCAN's mean miss was 2.55 eV (89%), with every sign right. Most of that miss is from two shifts in SiO₂ between forms of opposite charge, which it made about 2.5 times too large.", "known_error": "In our tests in r²SCAN, a cell about twice as large moved 35 shifts at 16 charged defects by a mean 0.02 eV (1.5% of their mean size) and at most 0.08, and 12 shifts at 6 neutral ones by a mean 0.04 eV (6%) and at most 0.15, at a deep defect in silicon. A cutoff of 600 eV with harder PAW files for the light elements moved 20 shifts by a mean 0.01 eV (0.7%). Like atoms' core levels in the perfect cells differ by up to 0.04 eV, and mostly by under 0.01, so a shift of under 0.1 eV means little. Searching 61 defects again, with three times the random moves, found a lower state at 7 of their 183 stable charges (4%).", "lines": [{"line": "Cd 3d", "atom": "Cd1", "which": "part of the defect itself, on no site of Cd's own or sharing one", "neighbours_in_r²SCAN": "1 Cd at 2.76 Å and 2 Te at 3.01 Å", "Bader_charge_in_r²SCAN_e": 0.25, "against": "the line of Cd in the perfect crystal", "shift_eV": {"r²SCAN": 0.28, "HSE06": 0.28, "PBEsol": 0.25}, "agreement_between_methods": "The three methods agree on the sign. They span 0.03 eV, or 11% of their mean size.", "parts_in_r²SCAN_eV": {"initial_state": 0.18, "screening": 0.1}, "alignment_and_images_included_in_r²SCAN_eV": 0.27, "reference_sites_in_r²SCAN": [{"neighbours": "4 Te at 2.84 Å", "Bader_charge_e": 0.6}]}, {"line": "Te 3d", "atom": "Te18", "which": "of the Te at and around the defect, the one with the largest initial-state shift, which is on or near a site of its own, 4.6 Å from the nearest part of the defect", "neighbours_in_r²SCAN": "4 Cd at 2.78 to 2.92 Å", "Bader_charge_in_r²SCAN_e": -0.59, "against": "the line of Te in the perfect crystal", "shift_eV": {"r²SCAN": 0.76, "HSE06": 0.78, "PBEsol": 0.7}, "agreement_between_methods": "The three methods agree on the sign. They span 0.08 eV, or 11% of their mean size.", "parts_in_r²SCAN_eV": {"initial_state": 0.76, "screening": 0.0}, "alignment_and_images_included_in_r²SCAN_eV": 0.26, "reference_sites_in_r²SCAN": [{"neighbours": "4 Cd at 2.84 Å", "Bader_charge_e": -0.6}]}, {"line": "Cd 3d", "atom": "Cd9", "which": "of the Cd at and around the defect, the one with the largest initial-state shift, which is on or near a site of its own, 3.6 Å from the nearest part of the defect", "neighbours_in_r²SCAN": "3 Te at 2.74 to 2.78 Å", "Bader_charge_in_r²SCAN_e": 0.57, "against": "the line of Cd in the perfect crystal", "shift_eV": {"r²SCAN": 0.98, "HSE06": 1.02, "PBEsol": 0.92}, "agreement_between_methods": "The three methods agree on the sign. They span 0.10 eV, or 10% of their mean size.", "parts_in_r²SCAN_eV": {"initial_state": 0.91, "screening": 0.07}, "alignment_and_images_included_in_r²SCAN_eV": 0.26, "reference_sites_in_r²SCAN": [{"neighbours": "4 Te at 2.84 Å", "Bader_charge_e": 0.6}]}], "structure_in_r²SCAN": {"shape": "One Cd lies between the sites, with 1 Cd at 2.76 Å and 2 Te at 3.01 Å. A 4-fold site of Te is empty, 1.83 Å from the Cd. A 4-fold site of Te is empty, 4.21 Å from the Cd. A 4-fold site of Cd is empty, 1.55 Å from the Cd.", "largest_force_eV_per_Å": 0.03, "triplet_above_the_closed_shell_at_this_structure_and_k_point_eV": 1.59, "nearest_and_most_shifted_atoms": {"columns": "atom, x, y and z (Å from the defect's middle), Bader charge (e), and initial-state shift (eV; Cd 3d and Te 3d) from its own site in the perfect crystal, or for one of the defect's own atoms from its reference", "rows": ["Cd1 0.837 -0.820 0.822 +0.25 +0.18", "Cd2 0.705 -2.768 2.767 +0.44 +0.22", "Te3 2.305 -1.285 -1.766 -0.61 +0.26", "Te4 2.306 1.766 1.285 -0.61 +0.27", "Cd5 -2.742 -3.419 -0.604 +0.57 +0.85", "Cd6 -2.742 0.604 3.418 +0.57 +0.85", "Cd7 1.223 3.961 -3.961 +0.57 +0.79", "Cd8 -2.822 -0.139 -4.016 +0.57 +0.91", "Cd9 -2.822 4.016 0.138 +0.57 +0.91", "Cd10 4.052 0.316 3.010 +0.59 +0.22", "Cd11 4.052 -3.011 -0.317 +0.59 +0.22", "Te12 2.466 -1.394 4.638 -0.59 +0.17", "Te13 2.466 -4.639 1.393 -0.59 +0.17", "Te14 -0.771 -4.515 4.514 -0.58 +0.38", "Cd15 4.060 0.214 -3.422 +0.61 +0.36", "Cd16 4.061 3.422 -0.215 +0.61 +0.36", "Te17 -4.125 -1.355 -1.881 -0.59 +0.76", "Te18 -4.125 1.881 1.354 -0.59 +0.76", "Te19 -4.136 5.230 -1.960 -0.58 +0.59"]}, "primitive_cell_Å": ["3.2787 -3.2787 0.0000", "-3.2787 0.0000 -3.2787", "3.2787 3.2787 0.0000"], "supercell_matrix": [[-3, -6, -3], [-3, 0, 3], [-3, 0, -3]], "nearest_image_Å": 19.7}, "run_times": ["r²SCAN relaxation in VASP, with core levels and a triplet's single point (214 atoms): 3,891 s on 16 vCPUs (AMD EPYC).", "r²SCAN relaxation of the perfect cell in VASP, with core levels (216 atoms): 1,719 s on 16 vCPUs (AMD EPYC).", "r²SCAN single point in VASP, and its Bader charges in critic2, 2 runs (214 to 216 atoms): 1,550 to 2,111 s each on 16 vCPUs (AMD EPYC, Intel Xeon).", "r²SCAN single points without a core hole and with each, in VASP, from a semilocal warm-up, 3 runs (214 to 216 atoms): 1,744 to 5,284 s each on 16 vCPUs (Intel Xeon).", "HSE06 single point without a core hole, in VASP, from a semilocal warm-up, 2 runs (214 to 216 atoms): 5,432 to 5,844 s each on 16 vCPUs (Intel Xeon).", "HSE06 single point with a core hole, in VASP, from a semilocal warm-up, 5 runs (214 to 216 atoms): 4,794 to 8,454 s each on 16 vCPUs (AMD EPYC, Intel Xeon).", "PBEsol single points without a core hole and with each, in VASP, from a semilocal warm-up, 3 runs (214 to 216 atoms): 1,318 to 2,105 s each on 16 vCPUs (AMD EPYC, Intel Xeon).", "PBEsol single point without a core hole, in VASP, from a semilocal warm-up (216 atoms): 646 s on 16 vCPUs (Intel Xeon)."]}